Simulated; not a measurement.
{"formula": "Ca2LaZn2", "space_group": "Cmcm", "property": "optical response and colour of a metal", "method": {"name": "r²SCAN", "program": "dft", "known_error": "In our tests on 21 metals, its reflectance near 633 nm missed the measured one by 4 percentage points in the median, but by 19 to 28 in copper, TiN and AuAl₂, and in an earlier test by 38 in VN."}, "notes": ["The spectrum is that of independent particles, without local fields or spin–orbit coupling. The free electrons' damping isn't calculated, but taken as 0.1 eV. The transitions between bands are smeared by 0.1 eV, and their lifetimes, which would smooth peaks and dips, are left out.", "A reflectance is a flat surface's at normal incidence, and the colour is that of its mirror reflection in daylight. They and ε are means over polarisations. The film is free-standing and has that mean ε, and the sunlight is AM1.5G. The sphere is far smaller than the wavelength, and a value for a range is a mean over photon energy.", "r²SCAN misplaces the f levels of La, so the transitions from or to them are unreliable.", "The lowest plasmon is taken as the first energy at which ε₁ rises through zero with an ε₂ under 2, or under 5 if that zero is sharp. The strongest peak of energy loss can lie far higher. Over 8 eV ε₁ often grazes zero, so the plasmon can be many eV wide, and another zero could have counted. Its energy hasn't been tested against measurement."], "structure": {"cell": {"a": 3.694, "b": 29.202, "c": 5.292}, "sites": [["Ca", "4c", 0, 0.0419, 0.25], ["Ca", "4c", 0, 0.2184, 0.25], ["La", "4c", 0, 0.8651, 0.25], ["Zn", "4c", 0, 0.4501, 0.25], ["Zn", "4c", 0, 0.6277, 0.25]], "relaxed_in": "r²SCAN", "starting_structure": "a calculated one from the Alexandria database"}, "values": {"unscreened_plasma_energy_of_free_electrons_eV": 2.48, "least_unscreened_plasma_energy_over_polarisations_eV": 1.38, "polarisation_of_plasmon_and_onset": "along a", "lowest_plasmon_eV": 11.07, "interband_onset_eV": null, "reflectance_percent": {"450 nm": 51, "550 nm": 63, "633 nm": 63, "650 nm": 63}, "permittivity_at_633_nm": {"ε1": -8.7, "ε2": 13}, "interband_ε2": {"0.5 eV": 98, "0.75 eV": 53, "1 eV": 40, "1.25 eV": 30, "1.5 eV": 19, "2 eV": 13, "3 eV": 6.1, "5 eV": 3.7}, "plasmonic_quality_−ε1/ε2_at_633_nm": 0.65, "colour_CIELAB": {"L*": 83, "a*": -2, "b*": 9, "C*": 10}, "sunlight_absorbed_by_an_opaque_piece_percent": 36, "daylight_through_a_10_nm_film_percent": 37, "width_of_hyperbolic_range_eV": 0.0, "absorption_of_a_small_sphere_in_water_um2_per_um3": {"400 to 700 nm": 32, "700 to 1350 nm": 5.4}, "mean_interband_ε2_from_800_to_2500_nm": 44}, "ground_state": {"method": "r²SCAN", "program": "dft", "energy_above_hull_meV_per_atom": 68, "magnetic_order": "none"}, "notes_on_the_results": {"notes": ["The free electrons' plasma energy is 2.48 eV (3.4 along a, 1.4 along b and 2.3 along c). The plasmon is given for light polarised along a, where the crystal conducts best. With the transitions between bands, the lowest plasmon lies at 11.07 eV, where that polarisation's ε₁ rises through zero and ε₂, with the free electrons' part, is 0.30.", "For light polarised along a, the ε₂ of the transitions between bands is already over 1 at 0.3 eV, the lowest energy that is looked at, so no onset is given. A clear window, in which it stays under 1 just above the plasmon, is looked for only where the plasmon lies under 5 eV.", "At 633 nm, by axis, ε is −12 + 14i along a, −8.1 + 12i along b and −5.7 + 14i along c. Depending on the polarisation, it reflects 69% along a, 63% along b and 57% along c, a contrast of 12 points.", "The absorption of a small sphere of it in water has no strong, clear peak between 0.5 and 5 eV, but rises to 119 μm² per μm³ by 5 eV. The sphere's plasmon needs ε₁ near −3.5 and a small ε₂.", "From 0.3 eV, the lowest energy that is looked at, to 0.67 eV, ε₁ is negative for one polarisation and positive for another. But to count as hyperbolic it has to be larger in size than ε₂ in both, and no such range is 0.05 eV wide. Within that stretch it comes nearest at 0.30 eV, where ε is −52 + 132i along a, 47 + 96i along b and 14 + 173i along c."]}, "run_times": {"this_property": ["r²SCAN single point with independent-particle optics (10 atoms, 336 k-points, 168-point k-mesh for the optics, 179 bands, k·p interpolation between the k-points): 1.8 min on 4 vCPUs (AMD EPYC)."]}}